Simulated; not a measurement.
{"formula": "LiUO3", "space_group": "R3c", "property": "spontaneous polarisation and its reversal", "method": {"name": "r²SCAN+U (U = 1 eV on uranium), by the Berry phase along a path from a relaxed non-polar structure, at 0 K", "program": "The DFT code, with our own scripts for that structure, the path, the branch and the barrier", "known_error": "In our tests on 22 ferroelectric phases, the polarisation at 0 K was typically 28% from the one measured at finite temperature and usually too high, by half or more in all five with barriers under 5 meV per atom. At worst it was 6.6 times the measured one in SrBi₂Ta₂O₉ and 3.5 times in Sn₂P₂S₆, or 1.9 and 2.3 times other published values, which we took up only after seeing those misses. No measurement tests the barrier or the field."}, "notes": ["The polarisation is the change from the reference, a non-polar structure halfway to the reversed crystal, on the one branch that the Berry phase follows over 5 points of a path from there to the crystal, which are interpolated and not relaxed. It is the charge that this route carries, and one that moves other atoms, or turns whole molecules, can give another size or the opposite sign.", "The shifts of the crystal's sites run from the reference to the crystal, and are measured from the mean of the O atoms.", "References were sought only in the crystal's primitive cell. An antipolar order that needs a larger cell wasn't tried, and could lie far lower, even below the crystal.", "The tests that give the known error had no compound of U.", "The values leave out spin–orbit coupling.", "The remaining notes are on the crystal's structure and ground state.", "The ground state's moments on uranium are the spins alone, without the orbital moments that spin–orbit coupling brings. The real moments on uranium, and their order, may be quite different, or they may vanish.", "In our tests on UO₂, CeO₂ and CeF₃, the gap in r²SCAN+U was about 1 to 3 eV too narrow (against the measured gaps in Chen and Kaltsoyannis, J. Phys. Chem. C 126, 11426, 2022; Lukens et al., Chemical Science, 2023; and Itoh et al., Journal of Luminescence, 2009).", "With spin–orbit coupling a gap in r²SCAN+U is usually too narrow, so it needn't be nearer the real one than the gap without.", "r²SCAN+U can choose the wrong magnetic order, or give one to a crystal that really has none."], "caution": "Some of these results are doubtful; see the notes after them.", "structure": {"cell": {"a": 5.431, "c": 15.048}, "sites": [["Li", "6a", 0, 0, 0], ["U", "6a", 0, 0, 0.2333], ["O", "18b", 0.0241, 0.3414, 0.3136]], "relaxed_in": "r²SCAN+U (U = 1 eV on uranium)", "starting_structure": "a calculated one from the Materials Project"}, "values": {"spontaneous_polarisation_μC_per_cm2": 10.0, "switching_barrier_upper_bound_meV_per_atom": 0.2, "polar_well_depth_upper_bound_meV_per_atom": null, "ideal_switching_field_upper_bound_MV_per_cm": null, "its_components_along_the_axes_μC_per_cm2": {"c": 10.0}, "quanta_between_branches_μC_per_cm2": {"c": 188}, "shifts_along_the_polarisation_Å": {"Li": 0.3, "U": 0.05, "O": 0.0}, "reference_band_gap_eV": 2.37, "reference_energy_above_the_crystal_meV_per_atom": null, "reference_structure": {"space_group": "R-3c", "cell": {"a": 5.436, "c": 15.092}, "sites": [["Li", "6a", 0, 0, 0.25], ["U", "6b", 0, 0, 0], ["O", "18e", 0.3547, 0, 0.25]]}}, "ground_state": {"method": "r²SCAN+U", "program": "dft", "energy_above_hull_meV_per_atom": 0, "magnetic_order": "antiferromagnetic"}, "notes_on_the_results": {"notes": ["Relaxed with its symmetry held, the reference came out 0.2 meV per atom above the crystal. It is given with its own axes, origin and order of sites.", "The energy hardly changes along the path, so the calculation can't tell whether the crystal is polar at all.", "No switching field is given, since the path doesn't rise clearly above the crystal.", "The path has a gap at every point that was calculated.", "With a U this crystal's electrons have several states, which weren't searched again in the reference. That could therefore lie lower, so its energy, the well's depth and the field aren't given as values. Where a reference slides back into the crystal, it is relaxed again from a symmetric filling of the orbitals, which can leave it tens of meV per atom too high."]}, "run_times": {"this_property": ["r²SCAN+U relaxation (10 atoms, 108 k-points, spin-polarised, 5 steps): 33 s on 16 vCPUs (AMD EPYC).", "r²SCAN+U single point (10 atoms, 7×7×7 k-mesh, spin-polarised): 21 s on 16 vCPUs (AMD EPYC).", "r²SCAN+U single point with band energies, 2 runs (10 atoms, 7×7×7 k-mesh, spin-polarised): 19 s (bands at 14 k-points) and 23 s (bands at 89 k-points) on 16 vCPUs (AMD EPYC).", "r²SCAN+U single point with Berry-phase polarisation, 5 runs (10 atoms, 6×6×6 k-mesh, spin-polarised): 51 to 85 s each on 4 vCPUs (AMD EPYC), summing to 5.5 min.", "Together these used 48 vCPU-minutes."]}}